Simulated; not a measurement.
{"formula": "Cs2MnNp2S6", "space_group": "C2/m", "property": "effective masses", "method": {"name": "r²SCAN+rVV10 without spin–orbit coupling or phonons, as the bare bands' conductivity masses, averaged over each edge's carriers at 300 K", "program": "The DFT code and BoltzTraP2 26.3.1"}, "notes": ["A carrier's mass is the harmonic mean over directions.", "The distance to the next band is the least at one k-point, among the states within 0.1 eV of the edge.", "The masses are averaged over magnetic domains.", "The moments are held in their order, which a real crystal may have lost at 300 K. Another order, even of nearly the same energy, can halve or double a heavy mass.", "Values are capped at 50 mₑ. A heavier mass is only rough, and the interpolation's noise can make it far too light.", "In reality an actinide's 5f bands are much changed by spin–orbit coupling and by correlation, which are left out, so the figures for any edge that is made of them are only a rough guide.", "The remaining notes are on the crystal's structure and ground state.", "A partly filled 5f shell has several states in r²SCAN, and a calculation can end in one that is up to 0.1 eV per atom above the lowest, with another gap and another ranking of the magnetic orders.", "The ground state's moments on neptunium are the spins alone, without the orbital moments that spin–orbit coupling brings. The real moments on neptunium, and their order, may be quite different, or they may vanish.", "r²SCAN puts the filled 5f levels of neptunium too high and the empty ones too low, so the real gap may be much wider than r²SCAN's.", "r²SCAN+rVV10 can choose the wrong magnetic order, or give one to a crystal that really has none."], "caution": "Some of these results are doubtful; see the notes after them.", "structure": {"cell": {"a": 6.829, "b": 11.789, "c": 8.464, "beta": 105.22}, "sites": [["Cs", "4g", 0, 0.1648, 0], ["Mn", "2c", 0, 0, 0.5], ["Np", "4h", 0, 0.3335, 0.5], ["S", "4i", 0.2698, 0, 0.325], ["S", "8j", 0.2231, 0.165, 0.6765]], "relaxed_in": "r²SCAN+rVV10", "starting_structure": "a calculated one from the Alexandria database"}, "values": {"electron_mass_mₑ": 27, "electron_masses_by_direction_mₑ": {"along a": 17, "along b": 20, "normal to the ab plane": "over 50"}, "electron_density_of_states_mass_mₑ": 19, "effective_density_of_conduction_states_at_300_K_per_cm3": 2.1e+21, "distance_to_the_next_conduction_band_of_its_spin_eV": 0.0, "hole_mass_mₑ": 21, "hole_masses_by_direction_mₑ": {"along b": 17, "along [101]": 18, "at 14° from [10−1]": 35}, "hole_density_of_states_mass_mₑ": 8.4, "effective_density_of_valence_states_at_300_K_per_cm3": 6.1e+20, "distance_to_the_next_valence_band_of_its_spin_eV": 0.07}, "ground_state": {"method": "r²SCAN+rVV10", "program": "dft", "energy_above_hull_meV_per_atom": 21, "magnetic_order": "antiferromagnetic"}, "notes_on_the_results": {"notes": ["Electrons: 17.2 mₑ along a, 19.8 along b and 390 normal to the ab plane, with a harmonic mean of 27.0. Their density-of-states mass, with all bands and valleys, is 18.9 mₑ. At the edge's own wavevector, the next band of its spin lies 0.01 eV higher. Among the states within 0.1 eV of the edge, that vertical distance falls to zero.", "The gap of these bands, 1.01 eV, is well under HSE06's, 2.19, so their edges may be other states than the real ones, or have other shapes.", "The magnetic cell is twice as large as the crystal's primitive cell. That folds the bands, so the next band can be the same one, brought from another wavevector."], "on_the_method": {"known_error": "We have no test on magnets or on bands as narrow as its electrons' and holes', whose masses depend strongly on the functional, and whose real carriers often hop as small polarons."}}, "run_times": {"this_property": ["r²SCAN+rVV10 single point with band energies, 5 runs (22 atoms, 72 k-points, spin-polarised): from 8.5 min (bands at 1 k-point) to 25 min (bands at 320 k-points) on 16 vCPUs (Intel Xeon), summing to 74 min.", "BoltzTraP2, band interpolation and Boltzmann transport (22 atoms, 22 bands, 222 irreducible k-points): 5 s on 4 vCPUs (AMD EPYC).", "Together these used 20 vCPU-hours."]}}